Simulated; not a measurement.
{"formula": "CsTaB2O6", "space_group": "Pmn2_1", "property": "point defect", "of": {"defect": "Ti on Ta's site"}, "method": {"name": "r²SCAN supercell at one k-point, searched from several starting structures in PBEsol, corrected for its size, and set against HSE06's band edges", "program": "VASP 6.6.1, with our DFT code for the band edges and the permittivity, and pydefect 0.10.1 for the correction", "known_error": "Twenty-four acceptors' levels were 0.26 eV from measured ones on average, and mostly too deep; formation energies were 0.5 eV off for Schottky and Frenkel pairs, nearly all in halides, and a like calculation of neutral oxygen vacancies was 0.8 eV off."}, "notes": ["Charges from +3 to −2 were calculated, in a supercell of 80 atoms whose images lie 10.9 Å apart. There, at one mean-value k-point, away from Γ, VASP relaxed 20 defect structures with PBEsol, and then, with r²SCAN, the best at each charge that the defect held. A relaxation stops, often at its first step in the second functional, once it is predicted to gain under 4 meV more in the first or 8 meV in the second, and that gain is counted. One that runs out of steps may have up to 50 meV left. The size correction (after Kumagai and Oba) uses a static permittivity of 10 to 22 by axis.", "Where Ti has a partly filled d or f shell, its levels are less sure, since r²SCAN misplaces such a shell.", "The remaining notes are on the crystal's structure and ground state.", "In a wide-gap oxide of Ti, V, Nb, Ta, Mo or W, the gap in r²SCAN is typically 0 to 15% below the measured edge of absorption, by our tests."], "caution": "Some of these results are doubtful; see the notes after them.", "values": {"host_band_gap_eV": 4.94, "stable_charges": [1, 0, -1], "further_charges_may_be_stable": true, "transition_levels": [{"charges": "+1/0", "above_valence_band_eV": 1.17, "below_conduction_band_eV": 3.77}, {"charges": "0/-1", "above_valence_band_eV": 1.37, "below_conduction_band_eV": 3.57}], "formation_energy_with_fermi_level_at_valence_band_top_eV": {"+1": 0.58, "0": 1.75, "-1": 3.12, "-2": 8.1}, "formation_energy_with_fermi_level_in_mid_gap_eV": 0.65, "growth_for_these_energies": {"favours_the_defect": "most", "chemical_potentials_from_elements_at_0_K_eV": {"Ti": -7.78, "Ta": -8.54}, "in_equilibrium_with": ["O₂ gas at 1000 K and 1 bar", "solid CsB₃O₅ from the Materials Project", "solid TiO₂ from the Materials Project", "solid Cs₂Ti₄O₉ from the Materials Project"]}, "unpaired_electrons": {"+1": 0, "0": 1, "-1": 0}, "capture_of_a_carrier": {"charge_before": 0, "captures": "electron", "zero_phonon_line_eV": 3.57, "relaxation_energy_eV": 1.55, "mean_phonon_energy_meV": 71, "huang_rhys_factor": 22.0, "classical_barrier_to_nonradiative_capture_eV": 0.65, "emission_peak_if_radiative_eV": 2.01, "emission_width_at_300_K_eV": 0.83}}, "structure": {"cell": {"a": 7.606, "b": 3.91, "c": 9.834}, "sites": [["Cs", "2a", 0, -0.0164, 0], ["Ta", "2a", 0, 0.5592, 0.3852], ["B", "4b", 0.1626, 0.4938, 0.6741], ["O", "2a", 0, 0.0382, 0.3827], ["O", "2a", 0, 0.4806, 0.7402], ["O", "4b", 0.1756, 0.5334, 0.5378], ["O", "4b", 0.1914, 0.5368, 0.2517]], "relaxed_in": "r²SCAN", "starting_structure": "a measured one from the Crystallography Open Database"}, "ground_state": {"method": "r²SCAN", "program": "our DFT code", "energy_above_hull_meV_per_atom": 0, "magnetic_order": "none"}, "notes_on_the_results": {"notes": ["Aligned by the mean electrostatic potential, HSE06's valence-band top lies 0.74 eV below r²SCAN's, and its conduction-band bottom 0.24 eV above r²SCAN's, whose gap is 3.95 eV with the supercell's settings. These values leave out spin–orbit coupling, which narrows the ground state's gap by 0.05 eV. Unless it is said below, a deep level stays put while those edges move, so its depth changes by that edge's shift.", "At a charge of −1, it has 6 O at 1.83 to 2.08 Å, where Ta had 6 O at 1.87 to 2.04 Å. At a charge of 0, with one unpaired electron and 72% of the atoms' spin on one O, it has 6 O at 1.85 to 2.04 Å, where Ta had 6 O at 1.87 to 2.04 Å. At a charge of +1, it has 5 O at 1.82 to 1.97 Å, where Ta had 6 O at 1.87 to 2.04 Å (of which 1 O is now 2.49 Å away), and lies 0.4 Å off the site, and one O atom has moved 1.2 Å off its site, and two O have formed a bond of 1.46 Å. At a charge of +2, with one unpaired electron and 71% of the atoms' spin on two O, it has 4 O at 1.75 to 1.97 Å, where Ta had 6 O at 1.87 to 2.04 Å (of which 2 O are now 2.18 to 2.40 Å away), and lies 0.5 Å off the site, and one O atom has moved 1.5 Å off its site, and two O have formed a bond of 1.37 Å.", "At a charge of 0 the defect can capture an electron from the conduction-band bottom, which frees 3.57 eV. The atoms then move, by 3.8 amu^½ Å in mass-weighted distance, and give 1.55 eV to phonons, so the emission peaks at 2.01 eV. Of that relaxation, 0.44 eV is the correction for the cell's size, mostly for the ions' polarisation beyond it. The motion and its forces are only those within the cell. By the forces that set off that motion, the phonons' mean energy is 71 meV, and so the Huang–Rhys factor is 22. That makes the band 0.78 eV wide at half its height in the cold, and 0.83 eV at 300 K. The two states' parabolas cross 0.65 eV up, which is the classical barrier to capture without light. Any error in HSE06's gap passes into these energies. Stiff modes rule the phonons' mean energy, so the Huang–Rhys factor is a lower bound. This isn't the light of a transition within Ti's own d or f shells, which wasn't calculated. In our tests in GaN, this method's emission peaks were 0.15 to 0.9 eV too low.", "At a charge of +2 the last hole lies on the host, is repelled by the defect, and is bound by less than the valence-band top moves from r²SCAN to HSE06, so that charge isn't counted. Whether a charge more positive than +1 is stable isn't known, since that turns on an energy that this method can't give.", "These numbers aren't settled, and are only for information. With the Fermi level at the valence-band top, the formation energy came out at 1.32 eV at a charge of +3 and −0.10 eV at +2. Counted from the valence-band top, the runs put the level (+2/+1) at 0.68 eV.", "O₂ is taken as no richer than at 1000 K and 1 bar, and all else is at 0 K. With the Fermi level less than 1.82 eV below the conduction-band bottom its energy is below zero, so it would form until it had pushed the Fermi level back.", "By this method, the last hole at a charge of +1 is bound hardly more deeply, if at all, than one that traps itself in the perfect crystal, which gains 1.06 eV with its self-interaction avoided. So it may belong or pass to the host, and that charge may not be stable. The charge 0 is stable by only 0.10 eV, which is within this method's error, so it may not be stable at all. This Ti has no valence electron left to give once the defect's charge is −1, so at +1 the further holes are on the host's atoms. Only the nearest neighbours are listed, so longer bonds may be left out. In such a compound of Ta, HSE06's gap may be too wide as well as too narrow, and the levels' depths err with it. The edges' error also passes into the formation energies of charged states, and of those with a shallow or localised carrier."]}, "run_times": {"this_property": ["Our DFT code, r²SCAN single point (20 atoms, 36 k-points): 14 s on 4 vCPUs (AMD EPYC).", "Our DFT code, HSE06 single point with band energies (20 atoms, 20 k-points, bands at 3 k-points): 68 s on 16 vCPUs (AMD EPYC).", "Our DFT code, r²SCAN single point with band energies (20 atoms, 72 k-points, bands at 4 k-points): 21 s on 4 vCPUs (AMD EPYC).", "Our DFT code, r²SCAN DFPT Γ-point phonons, permittivity and Born charges with their ground state (20 atoms, 36 k-points, further k-points of its own for the field's response): 64 s on 16 vCPUs (AMD EPYC).", "pydefect, finite-size charge corrections, 24 runs: 2 to 3 s each on 4 vCPUs, summing to 61 s.", "Its runs, timed or not, include those on the perfect crystal, and any on an element, but not those behind its hull of competing phases."]}}